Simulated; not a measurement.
{"formula": "KCoC4O4", "space_group": "C2/c", "property": "Bader charges", "method": {"name": "r²SCAN, with Bader's analysis of the density", "program": "our DFT code", "known_error": "In our tests on over 100 crystals, our DFT code's and VASP's mean charges of an element differed by 0.01 e in the median, and by about 0.3 e at most, in perchlorates, where our DFT code's match a calculation with all the electrons."}, "notes": ["Sites are numbered by element in the order of the structure's list, and are given only where an element's atoms differ by 0.05 e or more.", "A Bader charge is not an oxidation state: in a salt it's usually smaller, and in an alloy it also counts how the atoms share the space.", "Our own script averages the atoms' charges, and gives any maximum of the density on a bond between two like atoms of a non-metal or metalloid to those atoms.", "The remaining notes are on the crystal's structure and ground state.", "The gap in r²SCAN is typically 20 to 30% too narrow, by our tests."], "values": {"mean_charges_e": {"K": 0.91, "Co": 0.58, "C": 0.88, "O": -1.25}, "charges_of_unlike_sites_e": {"C1": 0.94, "C2": 0.93, "C3": 0.83, "C4": 0.83}, "mean_basin_volumes_Å3": {"K": 21.5, "Co": 13.4, "C": 12.9, "O": 19.7}}, "structure": {"cell": {"a": 21.494, "b": 5.747, "c": 14.009, "beta": 125.97}, "sites": [["K", "8f", 0.1762, 0.0626, 0.065], ["Co", "8f", 0.1213, 0.3062, 0.2546], ["C", "8f", 0.033, 0.1772, 0.1466], ["C", "8f", 0.1047, 0.4795, 0.3397], ["C", "8f", 0.149, 0.4943, 0.6933], ["C", "8f", 0.1847, 0.0837, 0.3398], ["O", "8f", 0.0262, 0.0944, 0.4223], ["O", "8f", 0.0938, 0.4002, 0.8946], ["O", "8f", 0.1681, 0.35, 0.6572], ["O", "8f", 0.2247, 0.0684, 0.8998]], "relaxed_in": "r²SCAN", "starting_structure": "a measured one from the Crystallography Open Database"}, "ground_state": {"method": "r²SCAN", "program": "our DFT code", "energy_above_hull_meV_per_atom": 272, "magnetic_order": "none"}, "notes_on_the_results": {"notes": ["The basins leave out 6% of the cell, where the density is under 0.001 electrons per bohr³."]}, "run_times": {"this_property": ["Our DFT code, r²SCAN single point with Bader charges (40 atoms, 60 k-points): 35 s on 16 vCPUs (AMD EPYC)."]}}